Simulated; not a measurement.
{"property": "adsorption energy", "adsorbate": "N2O", "adsorbate_name": "nitrous oxide", "adsorbate_formula": "N2O", "surface": "bare rutile SnO₂(110)", "series": ["Adsorption of oxidants on bare rutile SnO₂(110), changing the oxidant", "Adsorption of N2O on bare oxides, changing the oxide", "Adsorption of N2O on rutile SnO₂(110), changing how the surface is ended"], "definition": "The energy of the slab with one adsorbate, less those of the relaxed clean slab and the free adsorbate, so that a negative one means binding. It has no zero-point, thermal or spin–orbit term.", "method": "Plane-wave PAW DFT, with a dipole correction and Gaussian smearing of 0.01 eV, extrapolated to none. r²SCAN+rVV10 relaxed the slabs at a cutoff of 570 eV with the Γ point. rev-vdW-DF2, RPBE-D3, HSE06-D3 and ωB97M-V are self-consistent single points on those structures, at 510 eV (570 for ωB97M-V). D3 is the dftd3 library's, with zero damping for RPBE and Becke–Johnson damping for HSE06. The free adsorbate is in a box, at Γ. The DFT code's cutoffs are the middle of a smooth edge, and its single points have its search for lower electronic states. The slab's runs have no spin, and that with the adsorbate was tested for a magnetic state.", "slab": "The slab was cut from the bulk crystal, with 4 trilayers, of which the lowest 2 are held. Its back is bare and relaxed. Its cell has 96 O and 48 Sn, and one adsorbate on one side, which is 0.78 per nm².", "search": "The learned potential PET-MAD with D3 proposed poses from 80 starts and 24 further moves. DFT took a few steps in 10 trials, and went on to relax 4. The search was for the whole molecule, and didn't look for its reactions, whose products may lie much lower. Starts were put in contact, so a barrier may lie between the gas and a structure here.", "known_errors": "Against 25 measured energies of small molecules on bare MgO, TiO₂ and ZnO, r²SCAN+rVV10 passed our check. It missed them by 0.12 eV on average (20% of their mean), always binding too strongly, and changes between like cases by 0.08 eV (23%). The other methods' errors in the energies were 9% in rev-vdW-DF2, 17% in RPBE-D3, 24% in HSE06-D3 and 19% in ωB97M-V. In 76 adsorptions of molecules on silicon and, less often, its oxide and nitride, mostly weak ones, the mean differences from our values corrected to CCSD(T) were 8% (0.05 eV) for r²SCAN+rVV10, 10% for rev-vdW-DF2, 12% for ωB97M-V, 15% for RPBE-D3 and 17% for HSE06-D3. In 70 random cases, two searches that were at least as thorough as this one differed by over 0.05 eV in five (by up to 1.2 eV, or about 50%), and in a sixth only one of them found a minimum with the molecule whole. So a lower structure is missed in a few per cent or more. In 25 cases, 1.3 to 2 times the area moved the energy by 0.02 eV on average (1%), and 0.19 at most. In 27 cases on nine crystalline faces, a slab half as thick again moved it by 0.01 eV on average (1%) and 0.08 at most, but on rutile TiO₂(110) the thickness moved it by up to 0.3 eV (12%).", "notes": ["Binding on this face changes with the number of layers. On the bare slab, split water is bound about 0.1 eV (6%) more weakly than with five or six."], "adsorption_energy_eV": {"r²SCAN+rVV10": -0.65, "rev-vdW-DF2": -0.48, "RPBE-D3": -0.37, "HSE06-D3": -0.59, "ωB97M-V": -0.63}, "agreement": "The 5 functionals agree on the sign. They span 0.28 eV, or 43% of r²SCAN+rVV10's value.", "log10_of_the_desorption_rate_per_s": {"about": "Only an estimate, which takes the binding energy for the barrier. Its prefactor of 1e16 per second is assumed, and could be off by two or three powers of ten. Each 0.1 eV of error in the energy is about another, and r²SCAN+rVV10 mostly binds too strongly, so the true rate is probably higher, and may lie outside the range. A reaction may come first.", "150 °C": {"r²SCAN+rVV10": 8, "range_over_the_functionals": [8, 12]}, "300 °C": {"r²SCAN+rVV10": 10, "range_over_the_functionals": [10, 13]}}, "in_r²SCAN+rVV10": {"geometry": {"about": "A bond here is a distance within 0.4 Å of the sum of two covalent radii, or 0.3 Å with H.", "binding": "1 of its N is bonded to 1 Sn of the surface.", "bonds_to_the_surface": {"adsorbate N (which had bonds to 1 N) to surface Sn (which had bonds to 5 O)": {"ang": [2.44], "bond_index_ICOBI": [0.24]}}, "height_of_its_lowest_N_over_the_outermost_O_ang": 0.92, "its_most_changed_bonds_free_and_adsorbed_ang": {"N–O": [[1.179, 1.159]], "N–N": [[1.126, 1.129]]}, "largest_move_in_the_slab_but_for_H_ang": {"O": 0.08}, "shortest_distance_to_its_periodic_images_ang": 11.02}, "parts_of_the_energy_eV": {"straining_the_slab": 0.05, "straining_the_adsorbate": 0.02, "joining_the_two_in_those_shapes": -0.72}, "rVV10's_term_within_the_whole_eV": -0.18, "bader_charges_e": {"net_on_the_adsorbate's_atoms": 0.04, "at_its_closest_bonds_before_and_after": {"adsorbate N (which had bonds to 1 N)": [0.19, 0.04], "surface Sn (which had bonds to 5 O)": [2.53, 2.58]}}, "dipole_of_the_free_adsorbate_debye": 0.12, "shift_of_the_vacuum_level_on_adsorption_eV": -0.46, "vibrations": {"about": "Harmonic and unscaled. The slab is fixed. Modes against the surface are rough, and those under 100 cm⁻¹ aren't listed.", "free_per_cm": [2343, 1338, 617, 616], "adsorbed_per_cm": [2383, 1404, 610, 603, 184, 122, 105], "change_of_zero_point_energy_on_adsorption_eV": 0.04}, "other_relaxed_structures": [{"binding": "Its O is bonded to 1 Sn of the surface.", "closest_bonds": ["adsorbate O (which had bonds to 1 N) to surface Sn (which had bonds to 5 O), 2.41 Å"], "energy_from_the_same_zero_eV": -0.63}], "structure": {"about": "In Å, from the slab's nearest atom, with z along the outward normal.", "cell_ang": [[11.709, 0.0, 0.0], [4.018, 10.997, 0.0], [0.0, 0.0, 30.0]], "adsorbate": ["N -0.13 0.18 2.43", "N -0.58 0.81 3.25", "O -1.02 1.41 4.14"], "nearest_atoms_of_the_slab": ["Sn 0.00 0.00 0.00", "O -1.88 2.68 1.50", "O -2.05 0.09 0.16", "O 0.61 1.95 0.16", "O -0.61 -1.95 0.22", "O 2.04 -0.10 0.22", "O 1.92 -2.75 1.51", "Sn -2.62 -1.85 -0.08", "Sn 2.63 1.83 -0.08", "Sn -3.23 1.82 0.32"]}}, "orbital_levels_from_the_vacuum_eV": {"about": "A thin slab's edges differ from a thick crystal's, and may be those of either face. An empty level within 1.2 eV of the vacuum is left out.", "r²SCAN+rVV10": {"clean_slab_over_the_whole_zone": {"highest_filled": -7.83, "lowest_empty": -6.4}, "free_adsorbate": {"highest_filled": -8.64, "lowest_empty": -1.22}, "with_the_adsorbate_on_the_mesh": {"highest_filled": -7.4, "lowest_empty": -5.92, "shares_of_those_on_the_adsorbate": [0.0, 0.0]}}, "HSE06": {"clean_slab_over_the_whole_zone": {"highest_filled": -8.64, "lowest_empty": -6.22}, "free_adsorbate": {"highest_filled": -9.42}, "with_the_adsorbate_on_the_mesh": {"highest_filled": -8.24, "lowest_empty": -5.77, "shares_of_those_on_the_adsorbate": [0.0, 0.0]}}}, "runs_below": "They are those on the slab with its adsorbate, and any that ran out of memory. The references' had like inputs, and are left out with their warnings. The first steps were stopped after six on purpose, which the DFT code can call a failure.", "run_times": ["search for poses with the learned potential PET-MAD-S 1.6.0 and D3 (147 atoms): 1,317 s on 16 vCPUs (Intel Xeon).", "r²SCAN+rVV10 first steps from several poses in the DFT code, 3 runs (147 atoms): 191 to 363 s each on 8 vCPUs (AMD EPYC).", "r²SCAN+rVV10 relaxation, 3 runs (147 atoms): 145 to 381 s each on 8 vCPUs (AMD EPYC).", "r²SCAN+rVV10 forces at displaced structures, for vibrations, in the DFT code (147 atoms): 656 s on 8 vCPUs (AMD EPYC).", "r²SCAN+rVV10 single point, 2 runs (147 atoms): 134 to 229 s each on 8 vCPUs (AMD EPYC).", "rev-vdW-DF2 and RPBE single points (147 atoms): 58 s on 8 vCPUs (AMD EPYC).", "HSE06 single point (147 atoms): 626 s on 8 vCPUs (AMD EPYC).", "ωB97M-V single point (147 atoms): 2,257 s on 8 vCPUs (AMD EPYC)."]}